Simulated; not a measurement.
{"formula": "CdSnSBr2", "space_group": "Cmcm", "property": "refractive index and optical absorption", "method": {"name": "r²SCAN+rVV10 by independent particles, moved to HSE06's gap, without excitons, local fields, phonons or spin–orbit coupling", "program": "dft", "known_error": "In our tests on 54 crystals with direct gaps over 1.2 eV, it missed the refractive index measured below the gap by 3% on average, while Abbe numbers were about a quarter too high, and absorption near the edge was often only half the measured."}, "notes": ["Local fields would lower the index and the absorption most for light polarised perpendicular to its layers. In our tests on four layered semiconductors, that index less the one within the layers was 0.2 to 0.6 too high, so a large birefringence may be half the real one, and a small one many times too small or of the wrong sign.", "The onsets share the error of HSE06's gap. In our tests on 150 semiconductors to which it gave 1 to 4 eV, HSE06 missed the measured gap by 0.3 eV on average, and was up to about 1 eV too narrow in ionic ones.", "The remaining notes are on the crystal's structure and ground state.", "The gap in r²SCAN+rVV10 is typically 20 to 30% too narrow, by our tests."], "structure": {"cell": {"a": 4.044, "b": 13.857, "c": 9.66}, "sites": [["Cd", "4a", 0, 0, 0], ["Sn", "4c", 0, 0.3075, 0.25], ["S", "4c", 0, 0.9326, 0.25], ["Br", "8f", 0, 0.3612, 0.5533]], "relaxed_in": "r²SCAN+rVV10", "starting_structure": "a calculated one from the Open Quantum Materials Database"}, "values": {"refractive_index_at_long_wavelengths": 2.39, "electronic_permittivity": 5.72, "refractive_index_at_589_nm": 2.54, "refractive_index_at_589_nm_by_polarisation": {"along a": 2.55, "along b": 2.49, "along c": 2.57}, "birefringence_at_long_wavelengths": 0.078, "birefringence_at_589_nm": 0.086, "abbe_number": 12, "onset_of_direct_absorption_at_1_per_μm_eV": 3.23, "onset_above_band_gap_eV": 0.24, "onset_of_direct_absorption_at_10_per_μm_eV": 3.71, "direct_absorption_at_589_nm_per_μm": 0, "efficiency_of_an_ideal_solar_cell_0.5_μm_thick_by_direct_absorption_percent": 2.7}, "ground_state": {"method": "r²SCAN+rVV10", "program": "dft", "energy_above_hull_meV_per_atom": 0, "magnetic_order": "none"}, "notes_on_the_results": {"notes": ["Every transition is moved up by 0.48 eV, which makes the least direct gap 3.08 eV, as in HSE06. The band gap in HSE06 is 2.98 eV, and without phonons nothing is absorbed between the two.", "The transition across r²SCAN+rVV10's least direct gap, at Γ, is weak: its Kane energy 2|p|²/m is 0.21 eV, as a mean over polarisations (0.00 along a, 0.62 along b and 0.00 along c). The first transition at that point whose mean Kane energy is 1 eV or more lies 1.18 eV higher.", "Some polarisation reaches 1 per μm at 3.18 eV, and at 3.42 eV all of them do, a spread of 0.23 eV. By axis, it is first reached at 3.42 eV along a, 3.18 eV along b and 3.24 eV along c.", "Up to 10 eV, the mean ε₂, smoothed by 0.1 eV, has peaks of 12 at 5.4 eV and 4.4 at 8.4 eV.", "Sunlight (AM1.5G) offers 2.0 mA/cm² above the band gap of 2.98 eV, of which a film 500 nm thick on a mirror, with no reflection at its front, absorbs 1.1 by direct transitions. With only the radiative loss of a perfect absorber with that gap, a film's efficiency would be 2.7%."]}, "run_times": {"this_property": ["HSE06 single point with band energies (10 atoms, 48 k-points, bands at 3 k-points): 13 s on 16 vCPUs (AMD EPYC).", "r²SCAN+rVV10 single point with independent-particle optics (10 atoms, 81 k-points, 103 bands, k·p interpolation between the k-points): 72 s on 4 vCPUs (Intel Xeon).", "r²SCAN+rVV10 single point with independent-particle optics (10 atoms, 81 k-points, 1 k-point for the optics, 22 empty bands): 29 s on 4 vCPUs (Intel Xeon).", "Together these used 10 vCPU-minutes."]}}